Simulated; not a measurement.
{"formula": "Sr2ScRuO6", "space_group": "C2/m", "property": "infrared spectrum", "method": {"name": "r²SCAN, from the harmonic vibrations at Γ and the Born charges, with those charges from Berry phases, and with the electronic permittivity in HSE06", "program": "dft", "known_error": "In our tests of r²SCAN on 200 measured infrared and Raman lines of 41 crystals, half of the frequencies were within 1.6% and nine in ten within 7%, soft ones worst, but no intensity was compared with a measurement; none of those tests was on a magnet."}, "notes": ["In our tests HSE06's electronic permittivity was 5% below the measured one in MnO, and 7 to 25% below PBEsol+U's in four oxides.", "By symmetry, the optical modes are 7Ag + 5Bg, seen in Raman spectra alone; and 6Au + 9Bu, seen in infrared spectra alone.", "Only a few kinds of bond are examined in naming a mode's motion, so it may also stretch others.", "The magnetic order has less symmetry than the atoms, and the modes are averaged over its domains, so any splitting that it causes is left out.", "The lines are at their harmonic, transverse frequencies. Stability away from Γ wasn't calculated. Intensities are areas, averaged over directions and for a mole of the formula as it's written. A relative one has the largest as 100, and is null where symmetry forbids the line. Brackets give the direction of the field that is absorbed. Only the main shares of the kinetic energy are given.", "The remaining notes are on the crystal's structure and ground state.", "r²SCAN can choose the wrong magnetic order, or give one to a crystal that really has none."], "caution": "Some of these results are doubtful; see the notes after them.", "values": {"infrared_active_lines": 15, "strongest_line_cm-1": 289, "its_intensity_km_per_mol": 2315, "total_intensity_km_per_mol": 14975, "highest_polar_longitudinal_frequency_cm-1": 782, "lines": [{"frequency_cm-1": 55, "symmetry": "Bg", "relative_intensity": null, "raman_active": true, "kinetic_energy": "O 100%"}, {"frequency_cm-1": 64, "symmetry": "Bg", "relative_intensity": null, "raman_active": true, "kinetic_energy": "O 95%"}, {"frequency_cm-1": 129, "symmetry": "Bg", "relative_intensity": null, "raman_active": true, "kinetic_energy": "Sr 94%"}, {"frequency_cm-1": 130, "symmetry": "Au (∥ b)", "relative_intensity": 20, "raman_active": false, "kinetic_energy": "Sr 56%, O 25%, Ru 16%"}, {"frequency_cm-1": 132, "symmetry": "Ag", "relative_intensity": null, "raman_active": true, "kinetic_energy": "Sr 99%"}, {"frequency_cm-1": 137, "symmetry": "Ag", "relative_intensity": null, "raman_active": true, "kinetic_energy": "Sr 81%, O 19%"}, {"frequency_cm-1": 137, "symmetry": "Bu (⊥ b)", "relative_intensity": 18, "raman_active": false, "kinetic_energy": "Sr 57%, O 23%, Ru 17%"}, {"frequency_cm-1": 158, "symmetry": "Bu (⊥ b)", "relative_intensity": 12, "raman_active": false, "kinetic_energy": "Sr 57%, Ru 20%, O 18%"}, {"frequency_cm-1": 180, "symmetry": "Ag", "relative_intensity": null, "raman_active": true, "kinetic_energy": "O 81%, Sr 19%"}, {"frequency_cm-1": 259, "symmetry": "Au (∥ b)", "relative_intensity": 6, "raman_active": false, "kinetic_energy": "O 92%"}, {"frequency_cm-1": 271, "symmetry": "Au (∥ b)", "relative_intensity": 1, "raman_active": false, "kinetic_energy": "O 98%"}, {"frequency_cm-1": 280, "symmetry": "Bu (⊥ b)", "relative_intensity": 93, "raman_active": false, "kinetic_energy": "Sc 56%, O 38%"}, {"frequency_cm-1": 289, "symmetry": "Bu (⊥ b)", "relative_intensity": 100, "raman_active": false, "kinetic_energy": "Sc 57%, O 39%"}, {"frequency_cm-1": 291, "symmetry": "Au (∥ b)", "relative_intensity": 86, "raman_active": false, "kinetic_energy": "Sc 50%, O 46%"}, {"frequency_cm-1": 309, "symmetry": "Bu (⊥ b)", "relative_intensity": 5, "raman_active": false, "kinetic_energy": "O 96%"}, {"frequency_cm-1": 373, "symmetry": "Au (∥ b)", "relative_intensity": 3, "raman_active": false, "kinetic_energy": "Ru 48%, Sc 30%, O 22%"}, {"frequency_cm-1": 378, "symmetry": "Bu (⊥ b)", "relative_intensity": 8, "raman_active": false, "kinetic_energy": "Ru 46%, Sc 29%, O 24%"}, {"frequency_cm-1": 384, "symmetry": "Bu (⊥ b)", "relative_intensity": 13, "raman_active": false, "kinetic_energy": "Ru 45%, O 29%, Sc 26%"}, {"frequency_cm-1": 389, "symmetry": "Bg", "relative_intensity": null, "raman_active": true, "kinetic_energy": "O 99%"}, {"frequency_cm-1": 401, "symmetry": "Ag", "relative_intensity": null, "raman_active": true, "kinetic_energy": "O 100%"}, {"frequency_cm-1": 409, "symmetry": "Ag", "relative_intensity": null, "raman_active": true, "kinetic_energy": "O 100%"}, {"frequency_cm-1": 561, "symmetry": "Bu (⊥ b)", "relative_intensity": 94, "raman_active": false, "kinetic_energy": "O 93%", "motion": "stretches Ru–O and Sc–O"}, {"frequency_cm-1": 561, "symmetry": "Au (∥ b)", "relative_intensity": 98, "raman_active": false, "kinetic_energy": "O 93%", "motion": "stretches Ru–O and Sc–O"}, {"frequency_cm-1": 574, "symmetry": "Ag", "relative_intensity": null, "raman_active": true, "kinetic_energy": "O 100%", "motion": "stretches Ru–O and Sc–O"}, {"frequency_cm-1": 576, "symmetry": "Bu (⊥ b)", "relative_intensity": 90, "raman_active": false, "kinetic_energy": "O 94%", "motion": "stretches Ru–O and Sc–O"}, {"frequency_cm-1": 577, "symmetry": "Bg", "relative_intensity": null, "raman_active": true, "kinetic_energy": "O 100%", "motion": "stretches Ru–O and Sc–O"}, {"frequency_cm-1": 800, "symmetry": "Ag", "relative_intensity": null, "raman_active": true, "kinetic_energy": "O 100%", "motion": "stretches Ru–O and Sc–O"}]}, "structure": {"cell": {"a": 9.744, "b": 5.624, "c": 5.665, "beta": 125.4}, "sites": [["Sr", "4i", 0.2494, 0, 0.7463], ["Sc", "2a", 0, 0, 0], ["Ru", "2d", 0, 0.5, 0.5], ["O", "4i", 0.2583, 0, 0.2051], ["O", "8j", 0.0279, 0.2572, 0.2866]], "relaxed_in": "r²SCAN", "starting_structure": "a calculated one, made by putting other elements into a structure from the Materials Project or the Crystallography Open Database and relaxing it with the learned potential PET-OMat"}, "ground_state": {"method": "r²SCAN", "program": "dft", "energy_above_hull_meV_per_atom": 0, "magnetic_order": "antiferromagnetic"}, "notes_on_the_results": {"notes": ["The second strongest line, at 561 cm⁻¹, is 98% as strong as the strongest, so a small error could make them change places.", "The Born charges, as means over directions and each element's atoms, are 2.50 for Sr, 5.71 for Sc, 6.26 for Ru and −2.83 for O. A line's dipole needn't follow from the mean Born charges, since their principal values run from −4.97 to −1.72 for O.", "The remaining notes are on the crystal's structure and ground state.", "In its magnetic order, a distortion shifts atoms by up to 0.05 Å, which is averaged out in the structure that is given.", "Without a U, the gap in r²SCAN of a compound with moments on an open d shell can be several times too narrow.", "The ground state leaves out spin–orbit coupling, which is strong on Ru, and can change or remove the moments, and with them the order and any gap."]}, "run_times": {"this_property": ["r²SCAN finite-difference Γ-point phonons with their ground state (20 atoms, 96 k-points, spin-polarised): 4.7 min on 16 vCPUs (AMD EPYC).", "r²SCAN single point with Berry-phase polarisation, 31 runs (20 atoms, 245 k-points, spin-polarised): 14 s to 2.3 min each on 16 vCPUs, summing to 25 min.", "HSE06 single point (20 atoms, 36 k-points, spin-polarised): 30 s on 16 vCPUs (AMD EPYC).", "HSE06 DFPT permittivity and Born charges with their ground state (20 atoms, 36 k-points, further k-points of its own for the field's response, spin-polarised): 21 min on 32 vCPUs (Intel Xeon).", "Together these used 19 vCPU-hours."]}}